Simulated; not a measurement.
{"formula": "KSbOSe", "space_group": "Cc", "property": "orbital make-up of the electronic states", "method": {"name": "r²SCAN+rVV10, with Löwdin's projections of the states", "program": "our DFT code", "known_error": "In our tests on 61 crystals, our DFT code and VASP agreed within 0.05 eV on a centre and 1 point on a share nine times in ten, but another choice of orbitals often changes a share by 10 to 60% of itself, and typically moves a centre by 0.1 eV, or by 0.3 for an early metal's d and 0.7 for a metal's p."}, "notes": ["Our DFT code projects the states on free atoms' orbitals, made orthogonal by Löwdin's method, and our own script averages over energy, so counts and shares are approximate.", "A shell's centre is the mean energy of the middle 80% of its filled states, over all its element's atoms, and its marks are the means around their 10% and 90% points. Its count includes its share of the bonds, so a formally empty shell has one too.", "What a shell has below the lowest energy that is counted, as in the 2s bands of N, O and F, is left out, so its count can be short.", "Energies are from the valence-band top, and states are counted down to −12 eV, or −17 for K 3p and Sb 5s. A shell may have gaps between its marks, so its centre is a mean and needn't be a level. Weight in a distant band can pull a mark far out, and the centre too.", "The shares of the highest filled and the lowest empty state are means over any states that are degenerate with them. Those within 0.3 eV can differ, since a flatter band nearby can outweigh that state.", "The rest of the states lies in shells that aren't named, such as most elements' outer s, or in no orbital, as between the atoms. Most metals' empty p shells aren't projected on, so their neighbours' counts and shares take in part of that weight.", "These states are calculated without spin–orbit coupling, which would split Sb 5p and Se 4p.", "The remaining notes are on the crystal's structure and ground state.", "The gap in r²SCAN+rVV10 is typically 20 to 30% too narrow, by our tests.", "With spin–orbit coupling a gap in r²SCAN+rVV10 is usually too narrow, so it needn't be nearer the real one than the gap without."], "values": {"filled_shells": {"K 3p": {"electrons_per_atom": 6.0, "centre_eV": -13.14, "lower_mark_eV": -13.3, "upper_mark_eV": -13.0}, "Sb 5s": {"electrons_per_atom": 1.6, "centre_eV": -7.5, "lower_mark_eV": -10.7, "upper_mark_eV": -1.4}, "Sb 5p": {"electrons_per_atom": 1.9, "centre_eV": -3.54, "lower_mark_eV": -5.8, "upper_mark_eV": -1.0}, "O 2p": {"electrons_per_atom": 5.0, "centre_eV": -3.73, "lower_mark_eV": -6.9, "upper_mark_eV": -1.5}, "Se 4p": {"electrons_per_atom": 4.8, "centre_eV": -1.29, "lower_mark_eV": -3.8, "upper_mark_eV": -0.3}}, "shares_within_0.3_eV_of_the_valence_band_top_percent": {"Se 4p": 79, "Sb 5s": 7, "Sb 5p": 6, "O 2p": 6, "the rest": 2}, "shares_within_0.3_eV_of_the_conduction_band_bottom_percent": {"Sb 5p": 60, "Se 4p": 14, "O 2p": 1, "the rest": 24}, "shares_of_the_highest_filled_state_percent": {"Se 4p": 81, "Sb 5s": 8, "Sb 5p": 5, "O 2p": 4, "the rest": 2}, "shares_of_the_lowest_empty_state_percent": {"Sb 5p": 67, "Se 4p": 11, "the rest": 21}}, "structure": {"cell": {"a": 7.282, "b": 10.711, "c": 5.823, "beta": 114.36}, "sites": [["K", "4a", 0, 0.126, 0], ["Sb", "4a", 0.0434, 0.43, 0.7357], ["O", "4a", 0.2236, 0.4958, 0.0899], ["Se", "4a", 0.307, 0.1206, 0.6463]], "relaxed_in": "r²SCAN+rVV10", "starting_structure": "a calculated one from the Open Quantum Materials Database"}, "ground_state": {"method": "r²SCAN+rVV10", "program": "our DFT code", "energy_above_hull_meV_per_atom": 41, "magnetic_order": "none"}, "notes_on_the_results": {"notes": ["The highest energy at which K 3p holds most of the states is −13.03 eV, and the next band begins 0.60 eV above that."]}, "run_times": {"this_property": ["Our DFT code, r²SCAN+rVV10 single point with density of states (8 atoms, 5×5×5 k-mesh, 1,100-point k-mesh for the density of states): 82 s on 16 vCPUs (Intel Xeon)."]}}